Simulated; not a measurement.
{"material": "amorphous Ge₃₁Sb₁₁Te₅₈", "nominal_atomic_percent": {"Ge": 31.0, "Sb": 11.0, "Te": 58.0}, "how_its_cells_were_made": "A learned potential (a NEP) cooled 6 melts of about 100 atoms (starting temperature 1200 K) at 0.7 to 2.1 K/ps, under 0.3 GPa, and another, PET-MAD, annealed them. VASP, in r²SCAN+rVV10 without spin, then relaxed each glass's atoms and volume at 0 K. The melts were cooled under a load, which was chosen to bring six trial glasses near their measured densities. So fast a quench leaves more disorder than a real glass has, and the composition may really crystallise or unmix.", "cell": "Number 3 of 6. One cell's values scatter about the glass's.", "atoms_in_the_cell": {"Ge": 30, "Sb": 10, "Te": 56}, "structure": {"method": "A learned potential's quench, last relaxed in r²SCAN+rVV10 by our DFT code.", "cubic_cell_side_angstrom": 14.553, "positions_angstrom": {"Ge": [[3.89, 7.81, 3.62], [1.33, 0.71, 7.09], [5.9, 9.97, 1.34], [11.04, 4.95, 10.95], [6.51, 13.35, 2.57], [4.55, 8.86, 10.47], [4.42, 10.76, 13.97], [14.5, 9.6, 5.82], [13.03, 12.02, 8.14], [4.79, 11.18, 9.62], [0.26, 6.54, 0.52], [8.22, 8.48, 9.63], [2.06, 12.65, 9.74], [8.88, 12.37, 2.93], [9.72, 4.44, 7.58], [11.2, 11.8, 14.05], [5.95, 11.17, 5.73], [7.43, 0.82, 1.31], [13.27, 5.93, 4.64], [1.13, 4.28, 1.18], [1.0, 4.91, 7.87], [3.45, 8.99, 12.59], [9.82, 12.67, 6.59], [12.22, 2.25, 5.96], [8.27, 10.61, 1.28], [3.31, 2.5, 9.16], [3.32, 8.55, 6.87], [2.13, 11.85, 13.87], [12.44, 0.46, 4.24], [12.19, 9.56, 2.19]], "Sb": [[4.7, 3.23, 0.75], [2.1, 5.18, 11.71], [8.48, 0.62, 6.78], [8.25, 6.94, 3.27], [10.91, 6.34, 13.21], [8.88, 2.18, 12.57], [9.12, 4.44, 1.81], [5.63, 5.38, 8.27], [11.57, 8.3, 8.43], [2.17, 1.75, 3.74]], "Te": [[12.57, 9.61, 14.05], [6.16, 1.21, 13.57], [8.64, 11.72, 13.5], [3.08, 4.74, 2.88], [4.43, 10.71, 3.38], [6.51, 7.33, 11.18], [11.96, 2.68, 11.95], [10.29, 8.69, 11.23], [3.02, 11.13, 6.69], [9.77, 0.73, 4.13], [5.92, 7.26, 1.68], [0.52, 10.46, 2.84], [9.01, 7.32, 7.4], [1.86, 8.52, 1.3], [9.89, 1.18, 0.51], [6.9, 14.46, 9.45], [0.29, 12.75, 0.97], [10.96, 1.75, 8.2], [3.78, 14.52, 8.51], [12.74, 5.72, 9.08], [8.68, 4.34, 10.09], [7.29, 3.7, 6.57], [5.61, 7.7, 5.93], [11.09, 4.28, 4.69], [2.79, 7.44, 9.2], [8.25, 5.23, 13.79], [14.33, 2.27, 2.23], [12.32, 12.55, 5.58], [1.17, 10.13, 12.15], [14.29, 14.18, 9.06], [0.84, 2.9, 9.9], [14.39, 0.22, 13.25], [3.72, 0.69, 1.57], [9.62, 8.38, 1.23], [5.35, 12.37, 12.07], [11.44, 12.55, 2.0], [12.27, 3.96, 14.46], [1.41, 7.31, 5.52], [3.51, 3.93, 6.91], [10.57, 11.58, 8.93], [7.3, 10.85, 8.82], [8.82, 10.73, 5.01], [1.35, 13.76, 4.9], [3.58, 6.65, 13.74], [2.0, 3.03, 13.59], [14.4, 9.84, 8.61], [6.02, 13.95, 5.13], [4.97, 3.76, 10.71], [2.59, 13.93, 12.24], [12.29, 13.28, 12.12], [9.26, 14.36, 10.94], [0.18, 3.15, 5.99], [6.82, 3.01, 2.81], [14.22, 6.64, 12.51], [12.65, 6.62, 2.0], [12.08, 8.27, 5.39]]}}, "density": {"method": "The volume that VASP's r²SCAN+rVV10 gave after the learned potential's quench.", "known_error": "It was about 4% under the measured density in 32 chalcogenide glasses and films.", "g_per_cm3": 5.68}, "thermal_conductivity": {"method": "Calculated by the harmonic theory of Allen and Feldman, in r²SCAN+rVV10 without spin, by our plane-wave PAW DFT code. That relaxed the cell's atoms again at its volume, to 0.003 eV/Å, and found its force constants by perturbation theory, at 300 eV and Γ. They were interpolated to 4×4×4 wavevectors. The long-ranged forces of the Born charges are left out in this cell, where the filled and empty levels at that k-point, which may be a defect's, lie within 0.5 eV, and the levels there are smeared by 0.05 eV. A mode's diffusivity sums its couplings to the others by the heat flux, and we gave that sum's delta function a Gaussian's standard deviation of 0.3 meV, which is four spacings of the lower half of the modes. The modes have Bose–Einstein statistics, and the structure is frozen at every temperature. Anharmonicity, the long free paths of sound waves, any electrons' heat and a film's interfaces are left out.", "known_error": "It usually reads low, and it failed its check on changes. For about 35 chalcogenide glasses and films at room temperature, it gave a median of about 0.75 of the measured value, and 0.6 to 1.15 for eight in ten. Most bulk selenides read about 0.7, as did Ge₂Sb₂Te₅, the best-measured film, while one laboratory's films and two Te-rich glasses mostly read high. It followed the changes among bulk Ge–Ga–Se glasses, but among like tellurides it did worse than assuming none. Other temperatures are unchecked, and many such glasses soften or crystallise below 600 K.", "at_300_k_w_per_m_k": 0.165, "along_x_y_and_z_at_300_k_w_per_m_k": [0.179, 0.151, 0.164], "by_temperature_w_per_m_k": {"100 K": 0.154, "150 K": 0.161, "200 K": 0.163, "250 K": 0.164, "300 K": 0.165, "400 K": 0.165, "500 K": 0.166, "600 K": 0.166}}, "notes_on_the_results": {"remarks": ["4 of the 6 melts showed Bragg peaks at first, and ended amorphous only when cooled again, faster."]}, "run_times": ["r²SCAN+rVV10 relaxation, perturbation theory and Allen–Feldman sums in our DFT code (96 atoms): 879 s on 16 vCPUs (AMD EPYC)."]}